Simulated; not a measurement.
{"formula": "Ca3Ni4Ge2", "space_group": "C2/m", "property": "Bader charges", "method": {"name": "r²SCAN, with Bader's analysis of the density", "program": "our DFT code", "known_error": "In our tests on over 100 crystals, our DFT code's and VASP's mean charges of an element differed by 0.01 e in the median, and by about 0.3 e at most, in perchlorates, where our DFT code's match a calculation with all the electrons."}, "notes": ["Sites are numbered by element in the order of the structure's list, and are given only where an element's atoms differ by 0.05 e or more.", "A Bader charge is not an oxidation state: in a salt it's usually smaller, and in an alloy it also counts how the atoms share the space.", "Our own script averages the atoms' charges, and gives any maximum of the density on a bond between two like atoms of a non-metal or metalloid to those atoms.", "Electrons between the atoms, as in an electride, count as an atom's unless the density has a maximum there."], "values": {"mean_charges_e": {"Ca": 1.34, "Ni": -0.67, "Ge": -0.67}, "charges_of_unlike_sites_e": {"Ca1": 1.38, "Ca2": 1.32, "Ni1": -0.81, "Ni2": -0.53}, "mean_basin_volumes_Å3": {"Ca": 14.3, "Ni": 18.7, "Ge": 23.1}}, "structure": {"cell": {"a": 10.197, "b": 4.077, "c": 8.093, "beta": 103.13}, "sites": [["Ca", "2a", 0, 0, 0], ["Ca", "4i", 0.3799, 0, 0.6163], ["Ni", "4i", 0.0931, 0, 0.6408], ["Ni", "4i", 0.2594, 0, 0.9167], ["Ge", "4i", 0.3176, 0, 0.22]], "relaxed_in": "r²SCAN", "starting_structure": "a calculated one from the Alexandria database"}, "ground_state": {"method": "r²SCAN", "program": "our DFT code", "energy_above_hull_meV_per_atom": 18, "magnetic_order": "none"}, "run_times": {"this_property": ["Our DFT code, r²SCAN single point with Bader charges (9 atoms, 576 k-points): 12 s on 16 vCPUs (AMD EPYC)."]}}